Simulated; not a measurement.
{"formula": "La3Ni2Cu4", "space_group": "C2/m", "property": "orbital make-up of the electronic states", "method": {"name": "r²SCAN, with Löwdin's projections of the states", "program": "our DFT code", "known_error": "In our tests on 61 crystals, our DFT code and VASP agreed within 0.05 eV on a centre and 1 point on a share nine times in ten, but another choice of orbitals often changes a share by 10 to 60% of itself, and typically moves a centre by 0.1 eV, or by 0.3 for an early metal's d and 0.7 for a metal's p."}, "notes": ["Our DFT code projects the states on free atoms' orbitals, made orthogonal by Löwdin's method, and our own script averages over energy, so counts and shares are approximate.", "A shell's centre is the mean energy of the middle 80% of its filled states, over all its element's atoms, and its marks are the means around their 10% and 90% points. Its count includes its share of the bonds, so a formally empty shell has one too.", "Energies are from the Fermi level, and states are counted down to −12 eV, or −17 for La 5d. A shell may have gaps between its marks, so its centre is a mean and needn't be a level. Weight in a distant band can pull a mark far out, and the centre too.", "Densities of states are of both spins, and are converged to about 5%, except beside narrow peaks and in dips. Those at the Fermi level are averaged over about 0.1 eV, so beside a steep edge they take in its tail.", "The rest of the states lies in shells that aren't named, such as most elements' outer s, or in no orbital, as between the atoms. Most metals' empty p shells aren't projected on, so their neighbours' counts and shares take in part of that weight.", "The d shell of La is wide enough to take in part of the neighbours' states, so its weight in the filled states and at the Fermi level can be too high.", "The f shell of La is empty in the free atom, so its count is mixed in from other states, and its weight in the filled states and at the Fermi level depends much on the projection."], "structure": {"cell": {"a": 10.82, "b": 4.172, "c": 8.325, "beta": 105.95}, "sites": [["La", "2a", 0, 0, 0], ["La", "4i", 0.3278, 0, 0.3392], ["Ni", "4i", 0.3909, 0, 0.7249], ["Cu", "4i", 0.0503, 0, 0.384], ["Cu", "4i", 0.2796, 0, 0.9414]], "relaxed_in": "r²SCAN", "starting_structure": "a calculated one from the Alexandria database"}, "values": {"filled_shells": {"La 5d": {"electrons_per_atom": 2.3, "centre_eV": -2.34, "lower_mark_eV": -4.5, "upper_mark_eV": -0.3}, "La 4f": {"electrons_per_atom": 0.2, "centre_eV": -1.88, "lower_mark_eV": -3.7, "upper_mark_eV": -0.3}, "Ni 3d": {"electrons_per_atom": 8.9, "centre_eV": -1.57, "lower_mark_eV": -2.9, "upper_mark_eV": -0.9}, "Cu 3d": {"electrons_per_atom": 9.7, "centre_eV": -3.24, "lower_mark_eV": -3.8, "upper_mark_eV": -2.3}}, "states_at_the_fermi_level_per_eV_per_atom": 0.75, "mean_states_per_eV_per_atom_in_ranges_from_the_fermi_level": {"−1.5 to 0 eV": 1.04, "−0.3 to 0 eV": 0.64, "0 to 0.3 eV": 0.7, "0 to 1.5 eV": 0.96}, "shares_at_the_fermi_level_percent": {"La 5d": 50, "Ni 3d": 13, "Cu 3d": 5, "La 4f": 5, "the rest": 27}, "states_at_the_fermi_level_per_eV_per_atom_of_its_element": {"La 5d": 1.11, "La 4f": 0.1, "Ni 3d": 0.44, "Cu 3d": 0.09}}, "ground_state": {"method": "r²SCAN", "program": "our DFT code", "energy_above_hull_meV_per_atom": 10, "magnetic_order": "none"}, "notes_on_the_results": {"notes": ["Within 1.5 eV of the Fermi level the density of states, per eV and atom and averaged over about 0.1 eV, is highest (3.30) at −1.45 eV. It stays above half of that from −1.83 to −1.27 eV, which reaches beyond those 1.5 eV. Within 1.5 eV of the Fermi level it is lowest (0.46) at −0.35 eV."]}, "run_times": {"this_property": ["Our DFT code, r²SCAN single point with density of states (9 atoms, 405 k-points, 2,312-point k-mesh for the density of states): 57 s on 16 vCPUs (AMD EPYC)."]}}